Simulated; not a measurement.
{"what": "the O 1s, Al 2p, In 3d and Ga 2p XPS lines at a defect", "defect": "a vacancy of O", "passivant": "H", "place": "0.7 Å into the amorphous InGaZnO₄ from interface 2, amorphous InGaZnO₄ over amorphous Al₂O₃", "stack": "amorphous Al₂O₃ on amorphous InGaZnO₄", "series": ["XPS lines: H at the O vacancy of amorphous InGaZnO₄ in a stack of amorphous Al₂O₃ on amorphous InGaZnO₄, by its depth at interface 2, amorphous InGaZnO₄ over amorphous Al₂O₃", "XPS lines: H, at the vacancy that O135 leaves in a stack of amorphous Al₂O₃ on amorphous InGa₃Zn₂O₈, and in stacks made from the same glass, by the channel's share of In among In and Ga"], "model": "The clean cell has 270 atoms and is 11.0 × 11.0 Å in the plane. It repeats 14 Å of amorphous InGaZnO₄ and 11 Å of amorphous Al₂O₃, with no vacuum. The periodic stack has 14 Å of amorphous InGaZnO₄ and 11 Å of amorphous Al₂O₃, with two abrupt interfaces and no hydrogen. Both glasses were melted and quenched together, with walls to keep their cations from mixing, on the learned potential NEP89, and then annealed on the learned potential PET-MAD, while a restraint kept the layers from polarising along the normal. This one was chosen from 8 that r²SCAN relaxed, by their energies, gaps, built-in fields and odd coordinations. r²SCAN aged it by keeping whichever of 630 local disturbances lowered it, and relaxed its atoms and its period at a fixed area. The disorder of so small a cell leaves a built-in field of about 0.4 V/nm in the amorphous InGaZnO₄, in r²SCAN. It is one model of many possible local structures.", "method": "XPS binding energies by ΔSCF in VASP 6.6.1, with plane waves to 420 eV and PAW potentials, in the screened hybrid HSE06, the meta-GGA r²SCAN and the GGA PBEsol, each self-consistent. A binding energy is the total energy with one core electron taken from one atom, less the ground state's, with the atoms held. The valence electrons relax about the hole. The hole is spherical and has no spin, and the other core electrons are frozen, so there are no multiplets, spin–orbit splittings, satellites or widths. The structures were relaxed beforehand in our DFT code's HSE06. The runs have the one k-point (¼, ¼, ¼). The electron leaves the cell, and the hole's periodic images are removed by this study's own solution of Komsa and Pasquarello's model, with the layers' calculated optical permittivities. That leaves a lone hole at its nearest interface, with the thick layer on each side going on for ever, and with any layer of under 8.5 Å between them as it is. No layer has free carriers. The defect has the lowest form that a search found near its site, from starts that were built by rule or proposed by learned potentials. It's named as it was built, and its bonds show what it became. Only a few of the added and near atoms have a hole. Most near ones were picked for a bond to an added atom or for the largest change of their potential in our DFT code, so they aren't typical. Each charge has the spin that a search for lower electronic states found in our DFT code, and keeps it with the hole. Of the charges that stayed at the defect, those given are up to three that HSE06 has lowest as the Fermi level crosses the upper half of the gap of amorphous InGaZnO₄, with the one at its top, and the neutral one of a bare O vacancy. None under −4 was tried, and those over +4 only for some impurities and added protons. The defect's own images are removed by that model too, with static permittivities, and its cell is lined up with the clean stack at the far atoms. The PAW files are Al_GW, Ga_d, H, In_d, O and Zn. VASP's warning from BRMIX comes once, as a charged cell's run starts from neutral atoms' densities, and is harmless there. Where mixing didn't settle, a run went on by direct minimisation, and any error from FEXCP is that first try's.", "known_errors": "Against measurements, this study's HSE06 values (r²SCAN's at metals) were off on average by 0.32 eV (28.4%) in 55 shifts of atoms at interfaces or defects (with the right sign in 50 of the 51 of 0.3 eV or more), 0.33 eV (12.1%) in 16 shifts between layers (with the right sign in 16 of the 16 of 0.3 eV or more) and 0.42 eV (42% of a typical shift of 1 eV) in 38 lines counted from another element's or from a metal's Fermi level. Our marks are 25% with nine right signs in ten for each of the first two groups, and 0.5 eV for the third. By those, the first misses. Without GeO₂'s values, whose miss led us to change Ge's PAW file, the first group was 0.29 eV (26.6%) off, and the first misses. 49 more measured values have no calculated one. A measured peak's assignment to a bonding is itself often inferred, and some were measured on another shell, as Ga's and Ge's 3d. Of the shifts in the first two groups, O's 12 were 0.50 eV (32.1%) off; In's 2 were 0.20 eV (41%) off, too small; Ga's 6 were 0.39 eV (55%) off, too small. As a test of the frozen core, HSE06's shifts between gas molecules were set against all-electron ΔSCF in PySCF: O 1s was, on average over 15 shifts, 0.02 eV (1%) off; Al 2p was, on average over 2 shifts, 0.15 eV (12%) off; In 3d was, in one shift, within 0.01 eV (1%); Ga 2p was, on average over 2 shifts, 0.08 eV (5%) too large. In r²SCAN, a cell of twice the area moved six shifts in three clean stacks by up to 0.04 eV (4% of a shift of 1 eV), and a 4 × 4 mesh of k-points by up to 0.01. A shift between two layers includes this model's interface dipole. Its error can only be judged from the band offsets, which have the functional's own error too. In our DFT code's HSE06 its barrier for holes from amorphous InGaZnO₄ into amorphous Al₂O₃, as a mean over its interfaces, is 1.21 eV (127%) under one laboratory's measurement, and has the opposite sign, so which side's band edge is the higher is probably wrong here. Over this study's defects the size checks average 0.02, 0.03 and 0.07 eV at charges 0, ±1 and ±2 (about 9, 3 and 6% of the initial-state changes), though far-reaching forms have none. At ±3 and ±4, where few have one, the correction for the defect's images averages 0.4 eV (25%). No higher charge has one, so those are the least sure. ", "notes": ["With the defect in charge +3, the passivant has left the vacancy's neighbours, and bonds only to O93; H271 lies 3.2 Å from the site of O135, on which it was put; 16 bonds beyond the defect's own atoms have formed or broken, so the changes include a rearrangement of the stack.", "Its lines weren't calculated."], "conventions": "A shift is positive where the binding energy is higher, and counts from a layer's mean line in the clean stack: O 1s, In 3d and Ga 2p from that of the amorphous InGaZnO₄ and O 1s and Al 2p from that of the amorphous Al₂O₃. A mean line is that of the layer's regular inner atoms, with their mean initial state and the mean screening of up to three of them. A shift's initial-state part is that of the core's Kohn–Sham level in the ground state, and its final-state part is the rest, which comes from how the hole is screened. Where both layers have an element, each atom's shift counts from the layer in which it lies. No shift between the two layers is given, since this model's interface dipole is probably far from a real stack's. Each binding energy is calculated as a difference from the same line in a gas, and put on an absolute scale by the measured O 1s at 539.9 eV in H₂O (as given in Huang, J. Chem. Theory Comput., 20, 7990, 2024) and Al 2p at 79.33 eV in Al(C₅H₇O₂)₃ (as given in Schaaf, Lawrence Berkeley Laboratory preprint LBL-4176, 1975, on an old scale that is probably about 0.2 eV low). A shift uses no measured value. The valence edge of amorphous InGaZnO₄ is its bulk's, at the layer's middle in the clean stack, in each functional's own bands, and a crystal's includes spin–orbit coupling. Its distance from this cell's last filled level is our DFT code's, with r²SCAN's for PBEsol. A measurement from the Fermi level is higher by that level's height over the edge. An IAO charge is an atom's charge in our DFT code's intrinsic atomic orbitals, in HSE06, without the hole. Atoms keep their numbers in the clean stack. A depth counts from the plane that divides two layers, which an interface's own atoms can lie on either side of. Interface 1 is amorphous InGaZnO₄ under amorphous Al₂O₃. Interface 2 is amorphous InGaZnO₄ over amorphous Al₂O₃. Added atoms follow the last. A change is an atom's binding energy with the defect, less its own in the clean stack. Places in Å count from the defect's centre, with z across the layers. In the model of the images the defect is three Gaussian charges of either sign, at that centre and 4 Å above and below it, which add up to its own and are fitted to the far atoms' levels.", "mean_lines_of_the_clean_stack": [{"line": "In 3d", "layer": "amorphous InGaZnO₄", "inner_atoms": 13, "of_which_a_hole_counts_in_the_mean": 3, "shift_eV": "the zero", "In 3d binding energy from the valence edge of amorphous InGaZnO₄, less that of gaseous InCl₃ from the vacuum, eV": {"HSE06": -11.09, "r²SCAN": -10.32, "PBEsol": -10.08}, "standard_deviation_of_their_initial_state_shifts_in_PBEsol_eV": 0.17, "slope_of_the_layer's_initial_state_shifts_along_z_in_PBEsol_eV_per_nm": -0.08, "part of the line that is screening by the other layers, in the continuum model, eV": 0.02}, {"line": "Ga 2p", "layer": "amorphous InGaZnO₄", "inner_atoms": 11, "of_which_a_hole_counts_in_the_mean": 3, "shift_eV": "the zero", "Ga 2p binding energy from the valence edge of amorphous InGaZnO₄, less that of gaseous GaCl₃ from the vacuum, eV": {"HSE06": -11.14, "r²SCAN": -10.37, "PBEsol": -10.1}, "standard_deviation_of_their_initial_state_shifts_in_PBEsol_eV": 0.19, "slope_of_the_layer's_initial_state_shifts_along_z_in_PBEsol_eV_per_nm": -0.08, "part of the line that is screening by the other layers, in the continuum model, eV": 0.04}, {"line": "O 1s", "layer": "amorphous InGaZnO₄", "inner_atoms": 45, "of_which_a_hole_counts_in_the_mean": 3, "shift_eV": "the zero", "O 1s binding energy from the valence edge of amorphous InGaZnO₄, eV": {"HSE06": 527.74, "r²SCAN": 528.57, "PBEsol": 528.93}, "standard_deviation_of_their_initial_state_shifts_in_PBEsol_eV": 0.34, "slope_of_the_layer's_initial_state_shifts_along_z_in_PBEsol_eV_per_nm": -0.08, "part of the line that is screening by the other layers, in the continuum model, eV": 0.02}, {"line": "Al 2p", "layer": "amorphous Al₂O₃", "inner_atoms": 25, "of_which_a_hole_counts_in_the_mean": 3, "shift_eV": "the zero", "Al 2p binding energy on a scale that puts the mean O 1s line of the amorphous Al₂O₃ at 531 eV, eV": {"HSE06": 74.56, "r²SCAN": 74.51, "PBEsol": 74.42}, "standard_deviation_of_their_initial_state_shifts_in_PBEsol_eV": 0.38, "slope_of_the_layer's_initial_state_shifts_along_z_in_PBEsol_eV_per_nm": 0.22, "part of the line that is screening by the other layers, in the continuum model, eV": -0.04}, {"line": "O 1s", "layer": "amorphous Al₂O₃", "inner_atoms": 40, "of_which_a_hole_counts_in_the_mean": 3, "shift_eV": "the zero", "standard_deviation_of_their_initial_state_shifts_in_PBEsol_eV": 0.42, "slope_of_the_layer's_initial_state_shifts_along_z_in_PBEsol_eV_per_nm": 0.22, "part of the line that is screening by the other layers, in the continuum model, eV": -0.05}], "the_same_atoms_in_the_clean_stack": [{"atom": "O93", "place": "1.1 Å into the amorphous InGaZnO₄ from interface 2", "bonds_angstrom": {"Ga9": 1.88, "Zn48": 1.988, "In26": 2.132}, "bond_angles_degrees": [98, 119, 132], "iao_charge": -0.95, "O 1s shift, eV": {"HSE06": -0.4, "r²SCAN": -0.37, "PBEsol": -0.37}, "parts_of_PBEsol's_shift_eV": {"initial_state": -0.48, "final_state": 0.11}}, {"atom": "Al181", "place": "0.5 Å into the amorphous Al₂O₃ from interface 2", "bonds_angstrom": {"O135": 1.728, "O114": 1.745, "O208": 1.775, "O194": 1.779}, "iao_charge": 1.31, "Al 2p shift, eV": {"HSE06": -0.18, "r²SCAN": -0.22, "PBEsol": -0.2}, "parts_of_PBEsol's_shift_eV": {"initial_state": -0.1, "final_state": -0.1}}, {"atom": "In32", "place": "1.1 Å into the amorphous InGaZnO₄ from interface 2", "bonds_angstrom": {"O256": 2.14, "O209": 2.146, "O257": 2.147, "O135": 2.187, "O80": 2.197, "O109": 2.358}, "iao_charge": 1.24, "In 3d shift, eV": {"HSE06": -0.13, "r²SCAN": -0.1, "PBEsol": -0.08}, "parts_of_PBEsol's_shift_eV": {"initial_state": -0.22, "final_state": 0.14}}, {"atom": "Ga5", "place": "1.1 Å into the amorphous InGaZnO₄ from interface 2", "bonds_angstrom": {"O257": 1.866, "O135": 1.932, "O121": 1.935, "O89": 2.015, "O96": 2.097}, "iao_charge": 1.09, "Ga 2p shift, eV": {"HSE06": 0.28, "r²SCAN": 0.26, "PBEsol": 0.25}, "parts_of_PBEsol's_shift_eV": {"initial_state": 0.12, "final_state": 0.13}}], "with_the_defect": [{"charge": "+3", "net_spin_moment_mu_B": 0, "Fermi levels at which our DFT code's HSE06 has it lowest of the charges that stayed at the defect, in eV over the valence edge of amorphous InGaZnO₄ where that layer comes nearest, in a gap of 2.62 eV": [0.0, 2.6], "place": "0.4 Å into the amorphous InGaZnO₄ from interface 2", "new_bonds_angstrom": {"In21–O72": 2.34, "In37–O218": 2.39, "In39–O117": 2.19, "O73–Al181": 1.85, "O86–Al185": 2.04, "O93–H271": 0.96, "Al162–O239": 2.08, "Al170–O222": 2.0, "Al187–O249": 1.87}, "broken_bonds_angstrom": {"In22–O65": 3.1, "In25–O117": 2.52, "In37–O100": 2.97, "In39–O72": 3.23, "Zn46–O92": 3.19, "O89–Al143": 2.59, "O97–Al187": 2.69, "Al165–O222": 2.82}, "atoms_with_a_hole": [{"atom": "O93", "which": "bonded to the added H", "place": "0.9 Å into the amorphous InGaZnO₄ from interface 2", "bonds_angstrom": {"H271": 0.965, "Ga9": 2.066, "In26": 2.212, "Zn48": 2.293}, "iao_charge": -0.79, "O 1s shift, eV": {"HSE06": 2.45, "r²SCAN": 2.42, "PBEsol": 2.21}, "parts_of_PBEsol's_shift_eV": {"initial_state": 1.43, "final_state": 0.78}, "change_eV": {"HSE06": 2.85, "r²SCAN": 2.79, "PBEsol": 2.57}, "parts_of_PBEsol's_change_eV": {"initial_state": 1.91, "final_state": 0.66}}, {"atom": "Al181", "which": "3.2 Å from the defect's centre", "place": "1.0 Å into the amorphous Al₂O₃ from interface 2", "bonds_angstrom": {"O114": 1.744, "O208": 1.755, "O194": 1.763, "O73": 1.852}, "iao_charge": 1.32, "Al 2p shift, eV": {"HSE06": 1.7, "r²SCAN": 1.58, "PBEsol": 1.49}, "parts_of_PBEsol's_shift_eV": {"initial_state": 1.59, "final_state": -0.1}, "change_eV": {"HSE06": 1.88, "r²SCAN": 1.8, "PBEsol": 1.69}, "parts_of_PBEsol's_change_eV": {"initial_state": 1.69, "final_state": 0.0}}, {"atom": "In32", "which": "5.6 Å from the defect's centre", "place": "1.1 Å into the amorphous InGaZnO₄ from interface 2", "bonds_angstrom": {"O80": 2.078, "O256": 2.111, "O257": 2.118, "O209": 2.132, "O109": 2.262}, "iao_charge": 1.24, "In 3d shift, eV": {"HSE06": 0.93, "r²SCAN": 0.87, "PBEsol": 0.82}, "parts_of_PBEsol's_shift_eV": {"initial_state": 0.82, "final_state": 0.0}, "change_eV": {"HSE06": 1.06, "r²SCAN": 0.97, "PBEsol": 0.91}, "parts_of_PBEsol's_change_eV": {"initial_state": 1.05, "final_state": -0.14}}, {"atom": "Ga5", "which": "3.4 Å from the defect's centre", "place": "1.2 Å into the amorphous InGaZnO₄ from interface 2", "bonds_angstrom": {"O257": 1.825, "O121": 1.868, "O96": 1.884, "O89": 1.899}, "iao_charge": 1.09, "Ga 2p shift, eV": {"HSE06": 1.25, "r²SCAN": 1.19, "PBEsol": 1.14}, "parts_of_PBEsol's_shift_eV": {"initial_state": 1.12, "final_state": 0.02}, "change_eV": {"HSE06": 0.97, "r²SCAN": 0.93, "PBEsol": 0.89}, "parts_of_PBEsol's_change_eV": {"initial_state": 1.0, "final_state": -0.11}}], "near_atoms_angstrom": {"H271": [0.0, 0.0, 0.0], "O93": [0.33, -0.7, 0.58], "O214": [1.51, 1.62, -0.69], "O194": [-0.87, 0.94, -1.99], "O89": [-1.95, -1.32, -0.69], "Ga9": [-0.37, -2.44, -0.28], "In26": [2.38, 0.08, 0.89], "O76": [0.96, 1.37, 2.17], "Zn48": [-0.28, -0.19, 2.73], "Al177": [0.87, 1.4, -2.34], "Al160": [-2.05, -0.38, -2.18], "O97": [0.56, -2.29, -1.92], "In28": [0.65, 2.97, 0.72], "O222": [1.63, -0.08, -2.73], "O114": [-1.35, 2.91, 0.01], "Al181": [-2.05, 2.09, -1.36], "Ga5": [-3.08, -1.17, 0.83], "In32": [-5.31, 1.45, 0.75]}, "PBEsol's initial-state changes of the near atoms' lines, with no hole, eV": {"O93 1s": 1.91, "O214 1s": 0.57, "O194 1s": 1.06, "O89 1s": 0.83, "Ga9 2p": 0.46, "In26 3d": 0.74, "O76 1s": 0.68, "Zn48 2p": 0.79, "Al177 2p": 0.67, "Al160 2p": 1.67, "O97 1s": 0.0, "In28 3d": 0.68, "O222 1s": -0.02, "O114 1s": 1.31, "Al181 2p": 1.69, "Ga5 2p": 1.0}}], "agreement_of_the_functionals_on_the_changes": {"margin": 0.1, "all methods": {"on_each_atom's_sign": {"agree": 4, "disagree": 0}, "on_each_pair's_order": {"agree": 5, "disagree": 0, "too_close_to_tell": 1}}, "r²SCAN against HSE06": {"on_each_atom's_sign": {"agree": 4, "disagree": 0}, "on_each_pair's_order": {"agree": 5, "disagree": 0, "too_close_to_tell": 1}, "mean_difference": -0.0675, "mean_absolute_difference_as_percent_of_the_mean_size": 4.0, "mean_absolute_difference_in_changes_between_atoms_as_percent_of_their_mean_size": 2.6}, "PBEsol against HSE06": {"on_each_atom's_sign": {"agree": 4, "disagree": 0}, "on_each_pair's_order": {"agree": 5, "disagree": 0, "too_close_to_tell": 1}, "mean_difference": -0.175, "mean_absolute_difference_as_percent_of_the_mean_size": 10.4, "mean_absolute_difference_in_changes_between_atoms_as_percent_of_their_mean_size": 9.9}}, "median minutes for one hole on 32 CPUs, with each functional starting from the last one's orbitals": {"PBEsol": 6.7, "r²SCAN": 5.7, "HSE06": 57.6}, "run_times": ["single points of the ground state in VASP, in PBEsol, then r²SCAN, then HSE06, 2 runs (270 atoms): 4,138 to 6,063 s each on 32 vCPUs (AMD EPYC).", "single points with a core hole in VASP, in PBEsol, then r²SCAN, then HSE06, 23 runs (270 atoms): 3,153 to 8,145 s each on 32 vCPUs (AMD EPYC, Intel Xeon)."]}